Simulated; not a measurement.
{"formula": "Y2Hf2O7", "space_group": "Fd-3m", "property": "Bader charges", "method": {"name": "r²SCAN, with Bader's analysis of the density", "program": "our DFT code", "known_error": "In our tests on over 100 crystals, our DFT code's and VASP's mean charges of an element differed by 0.01 e in the median, and by about 0.3 e at most, in perchlorates, where our DFT code's match a calculation with all the electrons."}, "notes": ["A Bader charge is not an oxidation state: in a salt it's usually smaller, and in an alloy it also counts how the atoms share the space.", "Our own script averages the atoms' charges, and gives any maximum of the density on a bond between two like atoms of a non-metal or metalloid to those atoms.", "The values leave out spin–orbit coupling.", "The remaining notes are on the crystal's structure and ground state.", "The gap in r²SCAN is typically 20 to 30% too narrow, by our tests."], "values": {"mean_charges_e": {"Y": 2.29, "Hf": 2.72, "O": -1.43}, "mean_basin_volumes_Å3": {"Y": 12.7, "Hf": 9.9, "O": 14.0}}, "structure": {"origin_choice": 2, "cell": {"a": 10.457}, "sites": [["Y", "16c", 0, 0, 0], ["Hf", "16d", 0.5, 0.5, 0.5], ["O", "8a", 0.125, 0.125, 0.125], ["O", "48f", 0.4117, 0.125, 0.125]], "relaxed_in": "r²SCAN", "starting_structure": "a calculated one from the Materials Project"}, "ground_state": {"method": "r²SCAN", "program": "our DFT code", "energy_above_hull_meV_per_atom": 34, "magnetic_order": "none"}, "run_times": {"this_property": ["Our DFT code, r²SCAN single point with Bader charges (22 atoms, 5×5×5 k-mesh): 15 s on 4 vCPUs (AMD EPYC)."]}}